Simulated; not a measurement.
{"formula": "Ca2TeS", "space_group": "P6_3/mmc", "property": "electric field gradients and quadrupole couplings", "method": {"name": "r²SCAN+rVV10", "program": "dft", "known_error": "In our tests on 74 crystals, 83 quadrupole couplings of various elements lay typically 10% from the measured ones, and within 25% four times in five, though small ones can be far off."}, "notes": ["The gradients are for atoms at rest. Vzz is the tensor's principal value of largest size. A coupling is the size of eQVzz/h, for the isotope's tabulated quadrupole moment Q (Stone, IAEA, INDC(NDS)-0833, 2021).", "Spin–orbit coupling is left out, which can move the gradients at and beside Te. In our tests it moved some heavy elements' by next to nothing, and Bi's in Bi₂Se₃ by over half.", "The remaining notes are on the crystal's structure and ground state.", "The gap in r²SCAN+rVV10 is typically 20 to 30% too narrow, by our tests.", "With spin–orbit coupling a gap in r²SCAN+rVV10 is usually too narrow, so it needn't be nearer the real one than the gap without."], "structure": {"cell": {"a": 4.222, "c": 14.106}, "sites": [["Ca", "4f", "1/3", "2/3", 0.6113], ["Te", "2c", "1/3", "2/3", 0.25], ["S", "2a", 0, 0, 0]], "relaxed_in": "r²SCAN+rVV10", "starting_structure": "a calculated one from the Alexandria database"}, "values": {"sites": {"Ca": {"Vzz_1e21_V_per_m2": -0.149, "asymmetry": 0.0, "isotope": "43Ca", "quadrupole_coupling_size_MHz": 0.147, "highest_NQR_line_MHz": 0.032}, "Te": {"Vzz_1e21_V_per_m2": 8.17, "asymmetry": 0.0}, "S": {"Vzz_1e21_V_per_m2": -1.44, "asymmetry": 0.0, "Vzz_axis": "along c", "isotope": "33S", "quadrupole_coupling_size_MHz": 2.42, "highest_NQR_line_MHz": 1.21}}}, "ground_state": {"method": "r²SCAN+rVV10", "program": "dft", "energy_above_hull_meV_per_atom": 62, "magnetic_order": "none"}, "notes_on_the_results": {"notes": ["By Löwdin's projections, S's p orbital along the axis of Vzz holds 1.68 electrons, and the two across it 1.66 each on average. These counts move charge from anions to cations, so they compare only between sites with like neighbours, and to about 0.03 electron. In our tests an imbalance of under 0.2 electron followed the gradient poorly."]}, "run_times": {"this_property": ["r²SCAN+rVV10 single point with electric field gradients (8 atoms, 243 k-points): 9 s on 4 vCPUs (AMD EPYC).", "r²SCAN+rVV10 single point (8 atoms, 243 k-points): 17 s on 4 vCPUs (AMD EPYC).", "Together these used 1.7 vCPU-minutes."]}}